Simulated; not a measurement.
{"formula": "AuPa(PO4)2", "space_group": "C2/m", "property": "band gap", "method": {"name": "HSE06, without phonons or spin–orbit coupling, but for the values that name the coupling", "program": "dft", "known_error": "In our three tests on gaps that end in an empty f level, HSE06 without spin–orbit coupling lay 0 to 1.1 eV above the measured optical gap."}, "notes": ["HSE06's band edges were sought on its k-mesh, at points where the ground state's bands lie at or near their edges, and where its own levels pointed to a narrower gap. So a place that symmetry doesn't fix is usually taken from those bands, and is only rough.", "The change that spin–orbit coupling makes to the gap is from HSE06 made self-consistent with it.", "Coordinates of k are in the reciprocal axes of the conventional cell.", "The remaining notes are on the crystal's structure and ground state.", "Few compounds of Pa have been made, so a missing competing phase is likelier than usual."], "structure": {"cell": {"a": 9.501, "b": 5.637, "c": 8.388, "beta": 105.58}, "sites": [["Au", "2a", 0, 0, 0], ["Pa", "2c", 0, 0, 0.5], ["P", "4i", 0.2925, 0, 0.2849], ["O", "4i", 0.1843, 0, 0.3948], ["O", "4i", 0.2168, 0, 0.1031], ["O", "8j", 0.1082, 0.2793, 0.666]], "relaxed_in": "r²SCAN", "starting_structure": "a calculated one from the Alexandria database"}, "values": {"band_gap_eV": 3.02, "gap_type": "indirect", "valence_top_at": "zone-boundary point k = (0.5, 0.5, −0.5)", "conduction_bottom_at": "Γ", "least_direct_gap_eV": 3.06, "least_direct_gap_at": "near k = (0, 0.5, 0)", "band_gap_with_spin_orbit_eV": 2.64, "gap_type_with_spin_orbit": "indirect, but nearly direct", "least_direct_gap_with_spin_orbit_eV": 2.67}, "ground_state": {"method": "r²SCAN", "program": "dft", "energy_above_hull_meV_per_atom": 17, "band_gap_eV": 1.65, "band_gap_with_spin_orbit_eV": 1.27, "magnetic_order": "none"}, "run_times": {"this_property": ["HSE06 single point with band energies, 2 runs (12 atoms, bands at 3 k-points): 26 s (18 k-points) and 46 s (48 k-points) on 16 vCPUs (AMD EPYC).", "HSE06+SOC single point with band energies (12 atoms, 18 k-points, bands at 3 k-points): 2.6 min on 16 vCPUs (Intel Xeon).", "Together these used 60 vCPU-minutes."]}}